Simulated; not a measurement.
{"formula": "TlDySe2", "space_group": "R-3m", "property": "point defect", "of": {"defect": "F on Se's site"}, "method": {"name": "HSE06 supercell at one k-point, with the atoms held where r²SCAN+rVV10 left them after a search in PBEsol, and corrected for its size", "program": "VASP 6.6.1, with our DFT code for the band gap and the permittivities, and pydefect 0.10.1 for the correction"}, "notes": ["Charges from +1 to −1 were calculated, in a supercell of 48 atoms whose images lie 11.5 Å apart. There, at one mean-value k-point, away from Γ, VASP relaxed eleven defect structures with PBEsol, and then, with r²SCAN+rVV10, the best at each charge that the defect held. A relaxation stops, often at its first step in the second functional, once it is predicted to gain under 4 meV more in the first or 8 meV in the second, and that gain is counted. One that runs out of steps may have up to 50 meV left. The size correction (after Kumagai and Oba) uses a static permittivity of 19 to 25 by axis.", "Only the nearest neighbours are listed, so longer bonds may be left out.", "The remaining notes are on the crystal's structure and ground state.", "Dy is calculated as trivalent, with its 4f electrons held in the core, so their moment and levels are left out. Its PAW file is pslibrary's, regenerated with an added f projector that was set by agreement with VASP.", "The gap in r²SCAN+rVV10 is typically 20 to 30% too narrow, by our tests.", "The ground state's values with spin–orbit coupling are our DFT code's without it, plus the changes that VASP finds in r²SCAN, since our DFT code can't add it with our PAW files that hold 4f electrons in the core."], "caution": "Some of these results are doubtful; see the notes after them.", "values": {"host_band_gap_eV": 1.7}, "structure": {"cell": {"a": 4.127, "c": 23.085}, "sites": [["Tl", "3a", 0, 0, 0], ["Dy", "3b", 0, 0, 0.5], ["Se", "6c", 0, 0, 0.2353]], "relaxed_in": "r²SCAN+rVV10", "starting_structure": "a calculated one from the Materials Project"}, "ground_state": {"method": "r²SCAN+rVV10", "program": "our DFT code", "energy_above_hull_meV_per_atom": 0, "magnetic_order_without_4f_moments": "none"}, "notes_on_the_results": {"notes": ["VASP then ran HSE06 on three of the defect's structures and on the perfect cell, with the atoms held. Those are the states that were stable in r²SCAN or might become so, and the hybrid hasn't tested any other charge. The valence-band top is the perfect cell's highest level, moved by r²SCAN's step from its k-point to the true top, and the gap of 1.7 eV is HSE06's by our DFT code. These values leave out spin–orbit coupling, which narrows the ground state's gap by 0.09 eV. The 4f electrons of Dy are held in the core, so any band edge, level or trapping that they would bring is left out.", "A carrier is widely spread in the hybrid. In so small a cell its exchange with itself and the size correction then make its level too deep, so that isn't settled.", "As the Fermi level rises through the gap, the defect's charge seems to go from +1 to 0, then −1. (+1/0) isn't settled, and came out 1.27 eV above the valence-band top and 0.43 eV below the conduction-band bottom. (0/−1) isn't settled, and came out 1.53 eV above the valence-band top and 0.17 eV below the conduction-band bottom.", "Counting from the valence-band top, the study from r²SCAN+rVV10's energies, in the same gap, has (+1/0) at 1.26 eV; (0/−1) at 1.54 eV.", "At a charge of +1, it has 3 Dy at 2.42 Å, where Se had 3 Dy at 2.86 Å and 3 Tl at 3.29 Å (of which 3 Tl are now 4.11 Å away), and lies 0.9 Å off the site. At a charge of 0, with one unpaired electron and 54% of the atoms' spin on three Tl, it has 3 Dy at 2.40 Å, where Se had 3 Dy at 2.86 Å and 3 Tl at 3.29 Å (of which 3 Tl are now 3.92 to 3.95 Å away), and lies 1.0 Å off the site. At a charge of −1, it has 3 Dy at 2.38 Å, where Se had 3 Dy at 2.86 Å and 3 Tl at 3.29 Å (of which 3 Tl are now 3.89 to 3.93 Å away), and lies 1.1 Å off the site.", "At a charge of 0 and −1 a carrier has a wide orbital, which in so small a cell gains up to 0.10 eV too much by exchange with itself, so it may be bound that much less.", "At a charge of −1 the extra electrons spread widely from each of the search's usual starting structures that settled in PBEsol, whose conduction band lies too low. So four distorted starting structures were relaxed again at a k-point where that band lies 0.30 eV higher. None gave a settled structure with those electrons localised in the gap. A DX centre isn't ruled out."], "on_the_method": {"known_error": "Twenty donors' levels were 0.13 eV from measured ones on average, but the eight deeper than 0.1 eV were 0.3 off and the worst 1.2."}}, "run_times": {"this_property": ["Our DFT code, r²SCAN single point, 2 runs (4 atoms): 5 s (100 k-points) and 6 s (392 k-points) on 4 vCPUs (AMD EPYC).", "Our DFT code, r²SCAN single point with band energies, 4 runs (4 atoms): from 5 s (100 k-points, bands at 26 k-points) to 7 s (196 k-points, bands at 4 k-points) on 4 vCPUs, summing to 23 s.", "Our DFT code, HSE06 single point with band energies (4 atoms, 196 k-points, bands at 3 k-points): 51 s on 16 vCPUs (Intel Xeon).", "Our DFT code, r²SCAN DFPT Γ-point phonons, permittivity and Born charges with their ground state (4 atoms, 196 k-points, 256-point k-mesh for the field's response in a reduced basis, 2,376-point k-mesh for the sum of the electric susceptibility): 2.6 min on 16 vCPUs (Intel Xeon).", "pydefect, finite-size charge corrections, 14 runs: 2 to 3 s each on 4 vCPUs, summing to 32 s.", "Its runs, timed or not, include those on the perfect crystal, and the semilocal search for the defect's structures."]}}